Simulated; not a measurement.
{"formula": "Cs2CdZrS4", "space_group": "Fddd", "property": "band gap", "method": {"name": "HSE06, without phonons or spin–orbit coupling, but for the values that name the coupling", "program": "dft", "known_error": "In our tests on 150 semiconductors to which it gave 1 to 4 eV, HSE06 missed the measured gap by 0.3 eV on average, and was up to about 1 eV too narrow in ionic ones."}, "notes": ["HSE06's band edges were sought on its k-mesh, at points where the ground state's bands lie at or near their edges, and where its own levels pointed to a narrower gap. So a place that symmetry doesn't fix is usually taken from those bands, and is only rough.", "Coordinates of k are in the reciprocal axes of the conventional cell."], "values": {"band_gap_eV": 3.95, "gap_type": "indirect, but nearly direct", "valence_top_at": "near k = (0.6, 0, 0)", "conduction_bottom_at": "Γ", "least_direct_gap_eV": 3.97, "least_direct_gap_at": "Γ", "band_gap_with_spin_orbit_eV": 3.95}, "structure": {"origin_choice": 2, "cell": {"a": 6.179, "b": 14.11, "c": 24.697}, "sites": [["Cs", "16g", 0.125, 0.125, 0.4462], ["Cd", "8a", 0.125, 0.125, 0.125], ["Zr", "8b", 0.125, 0.125, 0.625], ["S", "32h", 0.1069, 0.276, 0.9294]], "relaxed_in": "r²SCAN+rVV10", "starting_structure": "a calculated one from the Alexandria database"}, "ground_state": {"method": "r²SCAN+rVV10", "program": "dft", "energy_above_hull_meV_per_atom": 77, "band_gap_eV": 3.38, "magnetic_order": "none"}, "notes_on_the_results": {"notes": ["Spin–orbit coupling doesn't change the gap in r²SCAN on this structure, and so is taken not to change HSE06's."]}, "run_times": {"this_property": ["HSE06 single point with band energies (16 atoms, 12 k-points, bands at 6 k-points): 18 s on 16 vCPUs (Intel Xeon).", "r²SCAN single point, 2 runs (16 atoms): 11 s (20 k-points) and 22 s (80 k-points) on 4 vCPUs (Intel Xeon).", "r²SCAN single point with band energies, 2 runs (16 atoms, 20 k-points): 7 s (bands at 26 k-points) and 14 s (bands at 45 k-points) on 16 vCPUs (Intel Xeon).", "r²SCAN+SOC single point with band energies (16 atoms, 20 k-points, with a search for the band edges over many further k-points): 28 s on 16 vCPUs (Intel Xeon).", "Together these used 20 vCPU-minutes.", "Of these, the runs added for a study of the band edges with spin–orbit coupling (methods run: r²SCAN, r²SCAN+SOC) used 15 vCPU-minutes.", "A calculation may also rest on runs that weren't added for it."]}}